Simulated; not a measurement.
{"formula": "Sr2CoSbO6", "space_group": "C2/m", "property": "a calculation that gave no result", "of": {"calculation": "a search for hops in a learned potential", "settings": {"ion": "O", "by": "interstitial"}}, "method": {"name": "a search for hops in a learned potential, for the crystal as relaxed in r²SCAN+U (U = 2.3 eV on Co)", "program": "UPET 0.3.1, and the DFT code"}, "notes": ["The remaining notes are on the crystal's structure and ground state.", "In our tests on oxides, the gap in r²SCAN with a U missed measured ones by 0.5 eV on average, and was about as often too wide as too narrow.", "r²SCAN+U can choose the wrong magnetic order, or give one to a crystal that really has none."], "structure": {"cell": {"a": 9.544, "b": 5.648, "c": 5.687, "beta": 126.13}, "sites": [["Sr", "4i", 0.2497, 0, 0.7481], ["Co", "2a", 0, 0, 0], ["Sb", "2d", 0, 0.5, 0.5], ["O", "4i", 0.2435, 0, 0.1934], ["O", "8j", 0.0271, 0.2548, 0.2837]], "relaxed_in": "r²SCAN+U (U = 2.3 eV on Co)", "starting_structure": "a calculated one from the Materials Project"}, "ground_state": {"method": "r²SCAN+U", "program": "dft", "energy_above_hull_meV_per_atom": 5, "magnetic_order": "antiferromagnetic", "kind_of_order_is_decided_in_this_method": false}, "notes_on_the_results": {"notes": ["No barrier is given for interstitial O, since the search in the learned potential failed to reach the saddle of a hop that may decide the barrier. So DFT had no sound path to calculate. The search ran in the learned potential PET-OMat, in a supercell of 80 atoms that repeats every 11.1 Å, with the crystal's lattice held. The interstitial and its saddles were then relaxed again in a cell of 320 atoms (16.0 Å), whose energies are given. The potential has no notion of charge. In PET-OMat the perfect supercell is slightly unstable: relaxed from small random shifts, its atoms end up to 0.17 Å from their sites, and its energy falls by 0.7 meV per atom, or 0.05 eV in all. The hops are those of the distorted supercell, with one of each kind standing for the rest. The interstitial can rest in several forms. Form A is at (0.53, 0.25, 0.15), with 1 Co at 1.81 Å and 1 O at 1.44 Å. Form B, which is 0.03 eV higher, is at (0.02, 0.21, 0.39), with 1 Sb at 2.02 Å and 1 O at 1.44 Å. Form C, which is 0.18 eV higher, is at (0.53, 0.14, 0.25), with 1 Sb at 2.02 Å and 1 O at 1.43 Å. Form D, which is 0.16 eV higher, is at (0.53, 0.39, 0.29), with 1 Co at 1.81 Å and 1 O at 1.44 Å. Energies are counted from the interstitial's lowest form. The interstitial's lowest hops are one from form B to form D, of 0.80 Å along b, with its saddle at 0.44 eV in the smaller cell; one from form A to form C, of 0.74 Å along c, at 0.44 eV in the smaller cell; one from form A to form B, of 2.22 Å, at 0.81 eV; one from form D to form C, of 2.08 Å along b, at 0.94 eV; one from form A to form C, of 2.95 Å in the bc plane, at 0.95 eV. A saddle that is given only for the smaller cell couldn't be followed into the larger. Of 40 candidate hops, 20 were followed to a saddle. As the potential relaxes them, without DFT, the hops that it followed to a saddle cross the crystal along c at 1.25 eV, which is at best an upper limit. That figure doesn't count as a value. Halfway along, and roughly relaxed by the potential in the smaller cell, 3 hops whose saddles weren't reached lie at 0.14 eV, 0.18 eV and 0.33 eV. The search broke down there, so that is no result. Every barrier, place, length and energy here, but the perfect crystal's, comes from structures that the learned potential relaxed and DFT didn't. Fixed settings of the search for hops, unless a run says otherwise: BFGS relaxes the defect's forms to 0.015 eV/Å or for 150 steps, whichever comes first. Each hop is first relaxed halfway along, in up to 5 of the roomiest ways past the atoms in between. Only hops that may bear on a barrier, and a few more, get a band, by one of those ways. Another way gets one only if its middle lies below that band's top, so a lower way can be missed. A band starts with 5 to 9 images between its ends, and has springs of 1 eV/Å² and the improved tangent. FIRE moves it to 0.3 eV/Å or for 25 steps, and then, with its top image climbing and looser limits for the others, to 0.04 eV/Å or for 80 steps. A band that passes a resting place is split there. A top image that hasn't settled is then moved on its own, by BFGS. A hop is given up if its ends relax to other places, if over 0.12 eV/Å is left on its top image, or if an atom jumps over 2.2 Å between images. In a larger cell BFGS relaxes each form and saddle to 0.01 eV/Å or for 110 steps, with a saddle kept from moving along its unstable mode, or along its band if none is found. It counts as lost there if its fastest atom's distance to one of its 4 nearest neighbours changes by over 0.3 Å. Any band still running 120 minutes into the search is stopped, and so is any relaxation at 180 minutes. Fixed settings of the denser bands in PET-OMat: up to 12 hops that still have no saddle, and may decide the easiest path or the barrier that was asked for, get such bands from two starts, and keep the lower. Those have 7 to 35 images between their ends, whatever number the run has set, and springs of 5 eV/Å². FIRE moves them whole for up to 250 steps, and only then do their top images climb, by BFGS. They are given up 220 minutes into the search, and in this potential the search's other two limits on time are 180 minutes longer than usual. Within one search, any second potential only recalculates the energies, with no atom moved, and its figures aren't given here."]}, "run_times": {"this_calculation": ["The learned potential PET-OMat, relaxations and nudged elastic bands for an interstitial's hops, then single points of the smaller cell in MACE-MPA-0 (81 atoms, at least 20 paths, minima and saddles relaxed again with 321 atoms): 4.2 h on 16 vCPUs (Intel Xeon)."]}}